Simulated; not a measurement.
{"formula": "Y3NiGa5", "space_group": "P-62m", "property": "plasma frequency and Fermi velocity", "method": {"name": "r²SCAN", "program": "The DFT code and BoltzTraP2 26.3.1", "known_error": "In our tests on 28 metals, its plasma frequencies missed the measured ones by 13% in the median and were mostly too high, most of all in the magnets Fe and FeSn, at 1.7 and 2.6 times the measured."}, "notes": ["BoltzTraP2 interpolated the bands from 288 irreducible k-points. The sums over the Fermi surface are at 300 K, without spin–orbit coupling. The plasma frequency is Drude's, unscreened. All electrons are taken to have one mean free path λ, which isn't calculated. Correlations that make electrons heavier are left out."], "structure": {"cell": {"a": 6.872, "c": 4.206}, "sites": [["Y", "3f", 0.4038, 0, 0], ["Ni", "1a", 0, 0, 0], ["Ga", "2d", "1/3", "2/3", 0.5], ["Ga", "3g", 0.7659, 0, 0.5]], "relaxed_in": "r²SCAN", "starting_structure": "a calculated one from the Open Quantum Materials Database"}, "values": {"plasma_frequency_eV": 2.69, "rms_fermi_velocity_1e5_m_per_s": 4.53, "resistivity_times_mean_free_path_1e-16_ohm_m2": 32.7, "lowest_plasma_frequency_eV": 2.49, "highest_plasma_frequency_eV": 2.78, "resistivity_times_mean_free_path_along_best_axis_1e-16_ohm_m2": 32.0, "resistivity_times_mean_free_path_along_worst_axis_1e-16_ohm_m2": 33.1}, "ground_state": {"method": "r²SCAN", "program": "dft", "energy_above_hull_meV_per_atom": 12, "magnetic_order": "none"}, "notes_on_the_results": {"notes": ["The plasma frequency is 2.78 eV in the ab plane and 2.49 along c, with a root mean square of 2.69. On their own k-mesh, these sums have 0.26 states per eV and atom at the Fermi level.", "The resistivity times λ is 33.1 × 10⁻¹⁶ Ω m² in the ab plane and 32.0 along c, with a harmonic mean of 32.7."]}, "run_times": {"this_property": ["r²SCAN single point with band energies (9 atoms, 360 k-points, bands at 48 k-points): 22 s on 4 vCPUs (AMD EPYC).", "r²SCAN single point with band energies, 4 runs (9 atoms, 360 k-points): from 11 s (bands at 126 k-points) to 14 s (bands at 320 k-points) on 16 vCPUs (AMD EPYC), summing to 49 s.", "BoltzTraP2, band interpolation and Boltzmann transport, 3 runs (9 atoms, 6 bands): from 3 s (48 irreducible k-points) to 5 s (126 irreducible k-points) on 4 vCPUs (AMD EPYC), summing to 12 s.", "Together these used 15 vCPU-minutes."]}}